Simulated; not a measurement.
{"formula": "Rb3KAg2Sb2", "space_group": "Pm", "property": "orbital make-up of the electronic states", "method": {"name": "r²SCAN+rVV10, with Löwdin's projections of the states", "program": "our DFT code", "known_error": "In our tests on 61 crystals, our DFT code and VASP agreed within 0.05 eV on a centre and 1 point on a share nine times in ten, but another choice of orbitals often changes a share by 10 to 60% of itself, and typically moves a centre by 0.1 eV, or by 0.3 for an early metal's d and 0.7 for a metal's p."}, "notes": ["Our DFT code projects the states on free atoms' orbitals, made orthogonal by Löwdin's method, and our own script averages over energy, so counts and shares are approximate.", "A shell's centre is the mean energy of the middle 80% of its filled states, over all its element's atoms, and its marks are the means around their 10% and 90% points. Its count includes its share of the bonds, so a formally empty shell has one too.", "The shares of the highest filled and the lowest empty state are means over any states that are degenerate with them. Those within 0.3 eV can differ, since a flatter band nearby can outweigh that state.", "These states are calculated without spin–orbit coupling, which would split Rb 4p and Sb 5p.", "The remaining notes are on the crystal's structure and ground state.", "The gap in r²SCAN+rVV10 is typically 20 to 30% too narrow, by our tests."], "caution": "Some of these results are doubtful; see the notes after them.", "values": {"filled_shells": {"Rb 4p": {"electrons_per_atom": 6.0, "centre_eV": -11.87, "lower_mark_eV": -12.1, "upper_mark_eV": -11.6}, "K 3p": {"electrons_per_atom": 6.0, "centre_eV": -14.68, "lower_mark_eV": -14.7, "upper_mark_eV": -14.7}, "Ag 4d": {"electrons_per_atom": 9.9, "centre_eV": -3.85, "lower_mark_eV": -4.3, "upper_mark_eV": -3.4}, "Sb 5s": {"electrons_per_atom": 1.7, "centre_eV": -8.09, "lower_mark_eV": -8.5, "upper_mark_eV": -5.4}, "Sb 5p": {"electrons_per_atom": 4.5, "centre_eV": -0.84, "lower_mark_eV": -3.1, "upper_mark_eV": -0.1}}, "shares_within_0.3_eV_of_the_valence_band_top_percent": {"Sb 5p": 83, "Ag 4d": 6, "the rest": 11}, "shares_within_0.3_eV_of_the_conduction_band_bottom_percent": {"Sb 5p": 7, "Sb 5s": 1, "Ag 4d": 1, "the rest": 91}, "shares_of_the_highest_filled_state_percent": {"Sb 5p": 85, "Ag 4d": 6, "the rest": 9}, "shares_of_the_lowest_empty_state_percent": {"Sb 5p": 2, "Sb 5s": 1, "the rest": 98}}, "structure": {"cell": {"a": 6.672, "b": 6.372, "c": 6.99, "beta": 104.3}, "sites": [["Rb", "1a", 0, 0, 0], ["Rb", "1a", 0.3501, 0, 0.6661], ["Rb", "1b", 0.0669, 0.5, 0.3547], ["K", "1b", 0.7202, 0.5, 0.6869], ["Ag", "2c", 0.5327, 0.249, 0.1811], ["Sb", "1a", 0.7885, 0, 0.4436], ["Sb", "1b", 0.2852, 0.5, 0.9138]], "relaxed_in": "r²SCAN+rVV10", "starting_structure": "a calculated one from the Open Quantum Materials Database"}, "ground_state": {"method": "r²SCAN+rVV10", "program": "our DFT code", "energy_above_hull_meV_per_atom": 3, "magnetic_order": "none"}, "notes_on_the_results": {"notes": ["Energies are from the valence-band top, and states are counted down to −12 eV, or −17 for Rb 4p, K 3p, Sb 5s and Sb 5p. A shell may have gaps between its marks, so its centre is a mean and needn't be a level. Weight in a distant band can pull a mark far out, and the centre too.", "The highest energy at which Rb 4p holds most of the states is −11.56 eV, and the next band begins 2.85 eV above that. The highest energy at which K 3p holds most of the states is −14.66 eV, and the next band begins 2.50 eV above that.", "The rest of the states lies in shells that aren't named, such as most elements' outer s, or in no orbital, as between the atoms. At the conduction-band bottom it is so large that the named shells are a poor description. Most metals' empty p shells aren't projected on, so their neighbours' counts and shares take in part of that weight."]}, "run_times": {"this_property": ["Our DFT code, r²SCAN+rVV10 single point with density of states (8 atoms, 4×4×4 k-mesh, 648-point k-mesh for the density of states): 39 s on 16 vCPUs (AMD EPYC)."]}}